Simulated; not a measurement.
{"formula": "BN", "space_group": "R3m", "property": "one free layer's structure and bands, and the energy to peel it off the crystal", "method": {"name": "r²SCAN+rVV10, with HSE06 for the gap that is marked so", "program": "dft", "known_error": "In our tests its exfoliation energies lay within the wide scatter of measurements for three crystals and 35% under the one measurement for a fourth, the gaps of 11 monolayers were on average a fifth narrower than tunnelling spectra give on a substrate (which itself narrows them), and the ionisation energies of three dichalcogenides were within 0.15 eV of the usual values on a substrate, so that with the narrow gaps their affinities came out 0.4 to 0.6 eV too large, while wide-gap BN's ionisation energy was 1.5 eV too small. Those tests were all without HSE06."}, "notes": ["The layer's values leave out spin–orbit coupling.", "The shortest contact between the crystal's layers is B–N.", "The layer was relaxed with about 14 Å of vacuum between its images, keeping its symmetry, and wasn't tested for distortions or unstable vibrations. Its cell is converged to about 0.3% by its stress, with any steps made between relaxations in fixed cells.", "The space group and the ground state are the bulk crystal's, as are the sizes of the errors in the later notes, though their warnings about the method hold for the layer too.", "The remaining notes are on the crystal's structure and ground state.", "The gap in r²SCAN+rVV10 is typically 20 to 30% too narrow, by our tests."], "caution": "Some of these results are doubtful; see the notes after them.", "values": {"exfoliation_energy_meV_per_Å2": 22.1, "exfoliation_energy_meV_per_atom": 60, "layer_band_gap_eV": 5.2, "layer_gap_is_direct": false, "layer_least_direct_gap_eV": 5.36, "layer_valence_top_at": "K", "layer_conduction_bottom_at": "Γ", "layer_band_gap_hse06_eV": 5.65, "layer_ionisation_energy_eV": 6.04, "layer_electron_affinity_eV": 0.84, "layer_magnetic_order": "none", "layer_thickness_between_outermost_nuclei_Å": 0.0, "layer_strain_when_freed_percent": 0.0, "layer_spacing_in_the_crystal_Å": 3.25, "shortest_contact_between_layers_Å": 3.25}, "structure": {"free_layer": {"layer_group_in_its_standard_setting": "p-6m2", "cell": {"a": 2.5, "b": 2.5, "gamma": 120.0}, "columns": ["element", "x", "y", "height_Å"], "atoms": [["B", 0.3333, 0.6667, 0.0], ["N", 0.0, 0.0, 0.0]], "relaxed_in": "r²SCAN+rVV10"}, "bulk_crystal": {"cell": {"a": 2.5, "c": 9.76}, "sites": [["B", "3a", 0, 0, 0], ["N", "3a", 0, 0, 0.333]], "relaxed_in": "r²SCAN+rVV10", "starting_structure": "a calculated one from the Materials Project"}}, "ground_state": {"method": "r²SCAN+rVV10", "program": "dft", "energy_above_hull_meV_per_atom": 0, "magnetic_order": "none"}, "notes_on_the_results": {"notes": ["Where the edges lie is less sure than the gap, since other valleys may come close.", "In HSE06, by the DFT code, at the same positions and without spin–orbit coupling, the layer's gap is 5.65 eV, indirect by 0.46 eV. The crystal's gap in HSE06 is 5.40 eV.", "The lowest empty level lies so near the vacuum's that it may be a diffuse state, which spreads out from the layer's faces. Its depth, and so the gap and the affinity, can depend much on the functional.", "The remaining notes are on the crystal's structure and ground state.", "The crystal's relaxation began in space group P1 with 2 atoms in the primitive cell, and ended within 0.03 Å of the higher symmetry of space group R3m."]}, "run_times": {"this_property": ["r²SCAN+rVV10 single point, 4 runs (2 atoms): from 3 s (81 k-points, cell with vacuum) to 7 s (9×9×9 k-mesh) on 4 vCPUs, summing to 18 s.", "r²SCAN+rVV10 relaxation in a fixed cell, 2 runs (2 atoms, 81 k-points, cell with vacuum, 2 steps): 4 to 7 s each on 4 vCPUs.", "r²SCAN+rVV10 single point with band energies, 2 runs (2 atoms, 81 k-points, cell with vacuum): 3 s (bands at 9 k-points) and 5 s (bands at 79 k-points) on 4 vCPUs (AMD EPYC).", "HSE06 single point with band energies, 2 runs (2 atoms): 4 s (300 k-points, bands at 7 k-points) and 5 s (128 k-points, bands at 2 k-points, cell with vacuum) on 16 vCPUs (AMD EPYC).", "Together these used 4.9 vCPU-minutes."]}}